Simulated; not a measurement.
{"formula": "C10H6CuN6O8", "space_group": "P-1", "property": "relaxed structure and formation energy", "method": {"name": "r²SCAN+rVV10", "program": "dft", "known_error": "On molecular and organic crystals with hydrogen in our tests, none with a Hubbard U, it put 14 formation energies 0.1 eV per atom below their measured enthalpies, and made volumes 5% too small, on average. Its competing phases and elements may have used any of our builds. Put on one zero, their energies agreed within 0.13 meV per atom in nine of ten, but about one magnetic run in fifty ended in another state."}, "notes": ["The hull is built from a list of measured and predicted phases of these elements, in the same method. Most of those were relaxed by a learned potential and then loosely by DFT, which in a few left the potential's cell as it was.", "In our tests the cohesive energies of 22 transition metals missed by 0.4 eV per atom on average, and a compound carries its elements' errors in proportion.", "An organic compound can lie far above the hull and still keep, since its bonds change only over high barriers.", "The groups are judged by their atoms' distances, and leave out bonds to metals.", "A label such as C1 counts that element's sites, in the structure's order.", "The formation energy is relative to fcc Cu, graphite, O₂ molecules, N₂ molecules and H₂ molecules.", "Our list of phases has no other structure of this formula, so none was compared.", "r²SCAN binds monovalent Cu in oxides too weakly against divalent Cu and the metal, by about 0.1 eV for each Cu atom in our test against measurement. So it makes Cu₂O unstable against CuO and Cu, though the real one is stable.", "Without a U, the gap in r²SCAN+rVV10 of a compound with moments on an open d shell can be several times too narrow.", "r²SCAN+rVV10 can choose the wrong magnetic order, or give one to a crystal that really has none."], "values": {"formation_energy_eV_per_atom": -0.246, "energy_above_hull_meV_per_atom": 438, "cohesive_energy_eV_per_atom": 4.98, "band_gap_eV": 1.54, "gap_is_direct": false, "least_direct_gap_eV": 1.55, "density_g_per_cm3": 2.08, "volume_Å3_per_atom": 10.36, "magnetic_order": "antiferromagnetic", "kind_of_order_is_decided_in_this_method": true, "net_moment_μB_per_formula_unit": 0.0, "covalent_groups_of_non_metals_per_formula_unit": {"C3H3N4O2": 1, "C7H3N2O6": 1}, "dimensions_of_bonding": 1, "is_polar": false, "nearest_neighbours_Å": {"C–H": 1.07, "O–N": 1.22, "C–O": 1.25, "N–N": 1.29, "C–N": 1.32, "C–C": 1.38, "Cu–O": 1.95}, "neighbours": {"Cu": "4 O (1 at 1.95, 1 at 1.96 and 2 at 1.98 Å), 1 N at 2.16 Å and 1 Cu at 2.57 Å [CuO₄N square pyramid]", "C1 and C2": "2 O at 1.25 to 1.26 Å (127° apart) and 1 C at 1.50 to 1.51 Å", "C3": "1 H at 1.07 Å and 2 N at 1.32 and 1.33 Å (N–C–N 108°)", "C4, C8 and C10": "1 H at 1.08 Å and 2 C at 1.38 to 1.39 Å (C–C–C 117 to 119°)", "C5": "2 H at 1.09 Å (108° apart), 1 N at 1.45 Å and 1 C at 1.51 Å (N–C–C 115°)", "C6": "3 C (2 at 1.39 and 1 at 1.50 Å)", "C7 and C9": "2 C at 1.38 to 1.39 Å and 1 N at 1.47 Å", "O1, O3, O6 and O7": "1 C at 1.25 to 1.26 Å and 1 Cu at 1.95 to 1.98 Å (C–O–Cu 116 to 127°)", "O2, O4, O5 and O8": "1 N at 1.22 to 1.23 Å", "N1 and N6": "2 O at 1.22 to 1.23 Å (125° apart) and 1 C at 1.47 Å", "N2": "1 C at 1.32 Å, 1 N at 1.35 Å (C–N–N 106°) and 1 Cu at 2.16 Å", "N3 and N5": "2 N at 1.29 to 1.35 Å (107 to 110° apart)", "N4": "2 C at 1.33 and 1.45 Å and 1 N at 1.35 Å", "H1, H2, H3, H4, H5 and H6": "1 C at 1.07 to 1.09 Å"}, "lowest_mixture_of_other_formulas": [{"formula": "C3H3O3N3", "space_group": "C2/c", "share_of_atoms": 0.774, "formation_energy_eV_per_atom": -0.711, "structure_is_from": "the Materials Project"}, {"formula": "CO2", "space_group": "Pa-3", "share_of_atoms": 0.097, "formation_energy_eV_per_atom": -1.384, "structure_is_from": "the Materials Project"}, {"formula": "C", "share_of_atoms": 0.097}, {"formula": "Cu", "share_of_atoms": 0.032}], "energy_above_that_mixture_meV_per_atom": 438}, "structure": {"cell": {"a": 7.843, "b": 8.633, "c": 10.803, "alpha": 104.24, "beta": 104.03, "gamma": 106.09}, "sites": [["Cu", "2i", 0.0953, 0.1322, 0.4789], ["C", "2i", 0.2052, 0.8361, 0.4385], ["C", "2i", 0.214, 0.1232, 0.744], ["C", "2i", 0.2486, 0.5021, 0.4723], ["C", "2i", 0.3021, 0.0971, 0.9739], ["C", "2i", 0.3401, 0.758, 0.3941], ["C", "2i", 0.3468, 0.1837, 0.8863], ["C", "2i", 0.3516, 0.6468, 0.947], ["C", "2i", 0.3881, 0.7342, 0.8594], ["C", "2i", 0.4354, 0.1408, 0.0994], ["C", "2i", 0.4809, 0.6835, 0.0731], ["O", "2i", 0.0766, 0.7523, 0.4722], ["O", "2i", 0.0452, 0.5017, 0.8039], ["O", "2i", 0.0843, 0.9801, 0.7067], ["O", "2i", 0.142, 0.4225, 0.9753], ["O", "2i", 0.244, 0.9242, 0.1474], ["O", "2i", 0.2399, 0.9871, 0.4375], ["O", "2i", 0.2471, 0.2174, 0.6735], ["O", "2i", 0.4771, 0.9262, 0.7069], ["N", "2i", 0.1651, 0.5135, 0.9057], ["N", "2i", 0.246, 0.3445, 0.4288], ["N", "2i", 0.3045, 0.3317, 0.32], ["N", "2i", 0.3076, 0.5839, 0.3922], ["N", "2i", 0.3421, 0.4748, 0.2973], ["N", "2i", 0.3964, 0.04, 0.1873], ["H", "2i", 0.1679, -0.0053, 0.9426], ["H", "2i", 0.2066, 0.5556, 0.5555], ["H", "2i", 0.2817, 0.7101, 0.7651], ["H", "2i", 0.3269, 0.7582, 0.2915], ["H", "2i", 0.4458, 0.6134, 0.1396], ["H", "2i", 0.4831, 0.8402, 0.4604]], "relaxed_in": "r²SCAN+rVV10", "before_relaxation": {"source": "a measured one from the Crystallography Open Database", "space_group": "P-1", "cell": {"a": 7.932, "b": 8.706, "c": 11.239, "alpha": 100.56, "beta": 107.5, "gamma": 104.51}, "sites": [["Cu", "2i", 0.0937, 0.1336, 0.4755], ["C", "2i", 0.2048, 0.8423, 0.445], ["C", "2i", 0.2204, 0.113, 0.7323], ["C", "2i", 0.2388, 0.4983, 0.4695], ["C", "2i", 0.3003, 0.0937, 0.9615], ["C", "2i", 0.3367, 0.7633, 0.4055], ["C", "2i", 0.3472, 0.174, 0.8743], ["C", "2i", 0.3681, 0.6534, 0.9559], ["C", "2i", 0.4079, 0.7322, 0.8681], ["C", "2i", 0.4222, 0.1423, 0.088], ["C", "2i", 0.4857, 0.6959, 0.0841], ["O", "2i", 0.0804, 0.7596, 0.4777], ["O", "2i", 0.0822, 0.489, 0.8015], ["O", "2i", 0.0945, 0.9768, 0.6991], ["O", "2i", 0.1616, 0.4369, 0.9845], ["O", "2i", 0.2262, 0.9446, 0.1406], ["O", "2i", 0.2366, 0.989, 0.4419], ["O", "2i", 0.2519, 0.2043, 0.6614], ["O", "2i", 0.4985, 0.9192, 0.7159], ["N", "2i", 0.1889, 0.5159, 0.9108], ["N", "2i", 0.2295, 0.3455, 0.4241], ["N", "2i", 0.2854, 0.3431, 0.3215], ["N", "2i", 0.2997, 0.5889, 0.3987], ["N", "2i", 0.3274, 0.4885, 0.3059], ["N", "2i", 0.3774, 0.0489, 0.1778], ["H", "2i", 0.1877, 0.0081, 0.9346], ["H", "2i", 0.213, 0.539, 0.534], ["H", "2i", 0.3247, 0.7029, 0.7828], ["H", "2i", 0.3329, 0.7764, 0.3209], ["H", "2i", 0.4541, 0.6394, 0.1411], ["H", "2i", 0.4628, 0.8237, 0.4668]]}}, "measured": ["Measured at an unlisted temperature: a = 7.932 Å, b = 8.706 Å, c = 11.239 Å, α = 100.56°, β = 107.50° and γ = 104.51° (Yang et al., New J. Chem., 2016; COD 7055683). The relaxed volume is 6.6% smaller. In the measured cell, the relaxed fractional coordinates put the farthest atom 0.37 Å from its measured place."], "notes_on_the_results": {"notes": ["DFT reaches this structure both by itself and after a learned potential has taken the relaxation's first steps. No distortion of lower symmetry was looked for, except any that an order of spins or orbitals brings, so the crystal may be unstable against one.", "Its volume ends 7% smaller than in the measured structure from which it began. The calculation leaves out thermal and zero-point expansion.", "The strongest bonds, judged by their lengths, form chains, and the shortest contact between those is O–H at 2.10 Å. Between atoms other than H it is O–N at 2.82 Å.", "The band gap is indirect, from the zone-boundary point k = (0.5, −0.5, 0) to the zone-boundary point k = (0.5, 0, 0). The least direct gap lies at the zone-boundary point k = (−0.5, 0.5, 0.5). Here k is in the reciprocal axes of the conventional cell."]}, "run_times": {"relaxation_and_ground_state": ["The learned potential PET-MAD, first guess at the structure, which DFT may not use (62 atoms): 35 s on 4 vCPUs (AMD EPYC).", "r²SCAN+rVV10 single point, 24 runs: from 7 s (62 atoms, 12 k-points, light settings) to 23 s (124 atoms, 9 k-points, spin-polarised, light settings) on 16 vCPUs (AMD EPYC), summing to 6.8 min.", "r²SCAN+rVV10 relaxation, 7 runs (62 atoms, spin-polarised): from 16 s (12 k-points, 2 steps) to 2.3 min (36 k-points, 14 steps) on 16 vCPUs (AMD EPYC), summing to 9.9 min.", "r²SCAN+rVV10 single point with band energies, 2 runs (62 atoms, 75 k-points, spin-polarised): 2.7 min (bands at 67 k-points) and 3.7 min (bands at 95 k-points) on 16 vCPUs (AMD EPYC).", "Together these used 6.2 vCPU-hours."]}}